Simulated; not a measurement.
{"formula": "Sc3PN", "space_group": "Cmcm", "property": "a calculation that gave no result", "of": {"calculation": "the spins' linear response", "settings": {"transition": "Curie", "functional": "r2SCAN"}}, "method": {"name": "the spins' linear response, for the crystal as relaxed in r²SCAN", "program": "dft"}, "caution": "The crystal's structure or ground state is in some doubt; see the notes after the results.", "structure": {"cell": {"a": 3.464, "b": 10.921, "c": 8.338}, "sites": [["Sc", "4c", 0, 0.0616, 0.25], ["Sc", "8f", 0, 0.3715, 0.0528], ["P", "4c", 0, 0.7466, 0.25], ["N", "4a", 0, 0, 0]], "relaxed_in": "r²SCAN", "starting_structure": "a calculated one, made by putting other elements into a structure from the Materials Project or the Crystallography Open Database and relaxing it with the learned potential PET-OMat"}, "ground_state": {"method": "r²SCAN", "program": "dft", "energy_above_hull_meV_per_atom": 49, "magnetic_order": "ferromagnetic", "kind_of_order_is_decided_in_this_method": false}, "notes_on_the_results": {"notes": ["The calculation in r²SCAN gave no ordering temperature. In this calculation the moments die, so there is nothing to couple.", "The remaining notes are on the crystal's structure and ground state.", "The magnetic order is undecided, since the lowest states are too close to rank with confidence. DFT often gives a metal weak moments that the real one lacks, so this one's may not be real."]}, "run_times": {"this_calculation": ["r²SCAN single point (10 atoms, 96 k-points, spin-polarised, light settings): 11 s on 4 vCPUs (AMD EPYC)."]}}